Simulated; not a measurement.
{"formula": "PNF2", "space_group": "Cmc2_1", "property": "Bader charges", "method": {"name": "r²SCAN+rVV10, with Bader's analysis of the density", "program": "our DFT code", "known_error": "In our tests on over 100 crystals, our DFT code's and VASP's mean charges of an element differed by 0.01 e in the median, and by about 0.3 e at most, in perchlorates, where our DFT code's match a calculation with all the electrons."}, "notes": ["A Bader charge is not an oxidation state: in a salt it's usually smaller, and in an alloy it also counts how the atoms share the space.", "Our own script averages the atoms' charges, and gives any maximum of the density on a bond between two like atoms of a non-metal or metalloid to those atoms.", "The remaining notes are on the crystal's structure and ground state.", "The gap of a halide in r²SCAN+rVV10 is typically 25 to 35% too narrow, by our tests."], "values": {"mean_charges_e": {"P": 3.84, "N": -2.19, "F": -0.83}, "mean_basin_volumes_Å3": {"P": 3.0, "N": 18.5, "F": 15.7}}, "structure": {"cell": {"a": 8.373, "b": 5.143, "c": 4.907}, "sites": [["P", "4a", 0, 0.144, 0], ["N", "4a", 0, 0.0999, 0.3135], ["F", "8b", 0.1399, 0.3279, 0.9304]], "relaxed_in": "r²SCAN+rVV10", "starting_structure": "a calculated one from the Materials Project"}, "ground_state": {"method": "r²SCAN+rVV10", "program": "our DFT code", "energy_above_hull_meV_per_atom": 0, "magnetic_order": "none"}, "run_times": {"this_property": ["Our DFT code, r²SCAN+rVV10 single point with Bader charges (8 atoms, 384 k-points): 13 s on 4 vCPUs (AMD EPYC)."]}}